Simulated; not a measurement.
{"formula": "LiAg3HfTe4", "space_group": "P-43m", "property": "effective masses", "method": {"name": "r²SCAN+rVV10 without spin–orbit coupling or phonons, as the bare bands' conductivity masses, averaged over each edge's carriers at 300 K", "program": "The DFT code and BoltzTraP2 26.3.1", "known_error": "In our tests against HSE06 with spin–orbit coupling, r²SCAN's mean masses were 8% off for the electrons of 12 semiconductors and 13% off for the holes of nine, which were mostly too light."}, "notes": ["The distance to the next band is the least at one k-point, among the states within 0.1 eV of the edge.", "Spin–orbit coupling on its heavy atoms can change the masses markedly.", "Spin–orbit coupling splits a degenerate valence top, and in our tests on nine cubic crystals made the holes' density-of-states mass 1.8 times lighter.", "The remaining notes are on the crystal's structure and ground state.", "r²SCAN+rVV10 puts Cu's and Ag's filled d levels too high, so such a compound's gap is typically 0.6 to 1.1 eV too narrow, and can close.", "With spin–orbit coupling a gap in r²SCAN+rVV10 is usually too narrow, so it needn't be nearer the real one than the gap without."], "structure": {"cell": {"a": 6.44}, "sites": [["Li", "1a", 0, 0, 0], ["Ag", "3c", 0, 0.5, 0.5], ["Hf", "1b", 0.5, 0.5, 0.5], ["Te", "4e", 0.2525, 0.2525, 0.2525]], "relaxed_in": "r²SCAN+rVV10", "starting_structure": "a calculated one from the Open Quantum Materials Database"}, "values": {"electron_mass_mₑ": 1.1, "electron_density_of_states_mass_mₑ": 3.0, "effective_density_of_conduction_states_at_300_K_per_cm3": 1.3e+20, "conduction_bottom_at": "X", "distance_to_the_next_conduction_band_eV": 0.2, "hole_mass_mₑ": 0.61, "hole_density_of_states_mass_mₑ": 1.3, "effective_density_of_valence_states_at_300_K_per_cm3": 3.9e+19, "valence_top_at": "R", "distance_to_the_next_valence_band_eV": 0.0}, "ground_state": {"method": "r²SCAN+rVV10", "program": "dft", "energy_above_hull_meV_per_atom": 37, "magnetic_order": "none"}, "notes_on_the_results": {"notes": ["Three bands meet at the valence top, to within 5 meV."]}, "run_times": {"this_property": ["r²SCAN+rVV10 single point with band energies, 2 runs (9 atoms, 32 k-points): 9 s (bands at 33 k-points) and 11 s (bands at 19 k-points) on 4 vCPUs (AMD EPYC).", "r²SCAN+rVV10 single point with band energies, 4 runs (9 atoms, 32 k-points): from 22 s (bands at 106 k-points) to 46 s (bands at 320 k-points) on 16 vCPUs (Intel Xeon), summing to 2.4 min.", "BoltzTraP2, band interpolation and Boltzmann transport (9 atoms, 7 bands, 328 irreducible k-points): 7 s on 4 vCPUs (AMD EPYC).", "Together these used 40 vCPU-minutes."]}}